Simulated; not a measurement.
{"formula": "C28H34N4O2", "space_group": "P-1", "property": "refractive index and optical absorption", "method": {"name": "r²SCAN+rVV10 by independent particles, moved to HSE06's gap, without excitons, local fields, phonons or spin–orbit coupling", "program": "dft", "known_error": "In our tests on three crystals of molecules or rare-gas atoms the refractive index was 6 to 9% too high, partly because their relaxed cells are denser than the measured ones."}, "notes": ["Local fields, which are strong in a molecule or a molecular ion, would lower the index most along its bonds, and can halve the birefringence, though they hardly changed a carbonate's.", "The onsets rest on HSE06's gap, which is too narrow in such crystals, and leave out excitons, which lower a real edge and so take back much of that error, or reverse it. In our two tests, that gap lay 0.3 and 0.4 eV above the measured edge of absorption.", "Coordinates of k are in the reciprocal axes of the conventional cell."], "caution": "The crystal's structure or ground state is in some doubt; see the notes after the results.", "values": {"refractive_index_at_long_wavelengths": 1.84, "electronic_permittivity": 3.38, "refractive_index_at_589_nm": 1.97, "refractive_index_at_589_nm_by_polarisation": {"at 38° from c": 1.65, "at 10° from a": 1.84, "at 29° from b": 2.36}, "birefringence_at_long_wavelengths": 0.463, "birefringence_at_589_nm": 0.717, "abbe_number": null, "onset_of_direct_absorption_at_1_per_μm_eV": 2.67, "onset_above_band_gap_eV": 0.11, "onset_of_direct_absorption_at_10_per_μm_eV": 2.69, "direct_absorption_at_589_nm_per_μm": 0, "efficiency_of_an_ideal_solar_cell_0.5_μm_thick_by_direct_absorption_percent": 5.3}, "structure": {"cell": {"a": 5.09, "b": 10.008, "c": 11.589, "alpha": 100.52, "beta": 94.45, "gamma": 104.02}, "sites": [["C", "2i", 0.0037, 0.3832, 0.0498], ["C", "2i", 0.0241, 0.2617, 0.1043], ["C", "2i", 0.0793, 0.0348, 0.8515], ["C", "2i", 0.1063, 0.149, 0.7975], ["C", "2i", 0.1421, 0.214, 0.4522], ["C", "2i", 0.1505, 0.3862, 0.7014], ["C", "2i", 0.2263, 0.6169, 0.0245], ["C", "2i", 0.2287, 0.5007, 0.0736], ["C", "2i", 0.2379, 0.9406, 0.8259], ["C", "2i", 0.2201, 0.5233, 0.6583], ["C", "2i", 0.2926, 0.1746, 0.7155], ["C", "2i", 0.3902, 0.2833, 0.5448], ["C", "2i", 0.4236, 0.9638, 0.7447], ["C", "2i", 0.4499, 0.0774, 0.6899], ["H", "2i", -0.0209, 0.2667, 0.4659], ["H", "2i", -0.0259, 0.2171, 0.8185], ["H", "2i", 0.0669, 0.6679, 0.3274], ["H", "2i", 0.0599, 0.1033, 0.4551], ["H", "2i", 0.0711, 0.9821, 0.0881], ["H", "2i", 0.0885, 0.5879, 0.6938], ["H", "2i", 0.1935, 0.2188, 0.3631], ["H", "2i", 0.1723, 0.4109, 0.798], ["H", "2i", 0.1848, 0.5069, 0.5621], ["H", "2i", 0.3877, 0.7881, 0.8871], ["H", "2i", 0.402, 0.7078, 0.0462], ["H", "2i", 0.4042, 0.5, 0.1321], ["H", "2i", 0.4007, 0.9091, 0.3715], ["H", "2i", 0.4319, 0.5829, 0.6888], ["H", "2i", 0.4853, 0.3893, 0.5335], ["H", "2i", 0.4492, 0.1078, 0.2746], ["H", "2i", 0.4549, 0.7746, 0.4673], ["O", "2i", 0.2488, 0.2425, 0.1336], ["N", "2i", 0.216, 0.8227, 0.8791], ["N", "2i", 0.3264, 0.294, 0.6664]], "relaxed_in": "r²SCAN+rVV10", "starting_structure": "a measured one from the Crystallography Open Database"}, "ground_state": {"method": "r²SCAN+rVV10", "program": "dft", "energy_above_hull_meV_per_atom": 137, "magnetic_order": "none"}, "notes_on_the_results": {"notes": ["Every transition is moved up by 0.71 eV, which makes the least direct gap 2.67 eV, as in HSE06. The band gap in HSE06 is 2.56 eV, and without phonons nothing is absorbed between the two.", "The transition across r²SCAN+rVV10's least direct gap, at the zone-boundary point k = (0.5, −0.5, 0), is weak: its Kane energy 2|p|²/m is 0.68 eV, as a mean over polarisations. The first transition at that point whose mean Kane energy is 1 eV or more lies 1.70 eV higher. But absorption is strong just above that gap, so the transition across the least direct gap doesn't describe the edge.", "Some polarisation reaches 1 per μm at 2.67 eV, and each has done so by 3.73 eV. But they don't all reach it at once until 4.01 eV.", "Up to 10 eV, the mean ε₂, smoothed by 0.1 eV, has 6 peaks, of which the lowest in energy and the most prominent are 3.6 at 2.8 eV, 2.4 at 4.5 eV, 2.7 at 5.1 eV and 3.4 at 6.1 eV.", "The mean index rises by 0.3009 from 656 to 486 nm, for an Abbe number of 3.2, which doesn't count, since the crystal absorbs at or near those wavelengths.", "Sunlight (AM1.5G) offers 5.5 mA/cm² above the band gap of 2.56 eV, of which a film 500 nm thick on a mirror, with no reflection at its front, absorbs 2.6 by direct transitions. With only the radiative loss of a perfect absorber with that gap, a film's efficiency would be 5.3%.", "The remaining notes are on the crystal's structure and ground state.", "In our tests on crystals of molecules, so narrow a gap in r²SCAN+rVV10 was typically 25 to 40% narrower than HSE06's, which may itself be too narrow."]}, "run_times": {"this_property": ["HSE06 single point with band energies (68 atoms, 20 k-points, bands at 6 k-points): 40 s on 32 vCPUs (Intel Xeon).", "r²SCAN+rVV10 single point with independent-particle optics (68 atoms, 30 k-points, 236 bands, k·p interpolation between the k-points): 43 s on 16 vCPUs (Intel Xeon).", "r²SCAN+rVV10 single point with independent-particle optics (68 atoms, 30 k-points, 1 k-point for the optics, 85 empty bands): 25 s on 16 vCPUs (AMD EPYC).", "Together these used 39 vCPU-minutes."]}}